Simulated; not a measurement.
{"formula": "ZrP2O7", "space_group": "Pa-3", "property": "dielectric response", "method": {"name": "r²SCAN perturbation theory, at 0 K", "program": "dft", "known_error": "In our tests against measurements, in r²SCAN, electronic permittivities under 5, in transition metals' compounds, were typically 10% off (4 crystals)."}, "notes": ["The indices and the reflectance, at normal incidence, hold well below the gap and above the vibrations, and the polarisability is by Clausius and Mossotti's relation.", "Tensors have x along a and y in the plane of a and b, and a Born tensor is that of the atom at its site's listed position, with a row for each direction of the field. An element's sites are numbered in the structure's order.", "The listed frequencies are harmonic, at Γ and transverse, with each degenerate set given once, and a negative one is imaginary. Stability away from Γ wasn't calculated.", "The remaining notes are on the crystal's structure and ground state.", "A real form can lie above another if it is made at high pressure or temperature. DFT can also misrank two forms, as r²SCAN puts rutile above anatase, and hcp Co above bcc.", "The gap in r²SCAN is typically 20 to 30% too narrow, by our tests."], "values": {"static_permittivity": null, "electronic_permittivity": 2.74, "ionic_permittivity": null, "refractive_index": 1.66, "principal_refractive_indices": [1.656, 1.656, 1.656], "birefringence": 0.0, "reflectance_below_the_gap": 0.061, "electronic_polarisability_Å3_per_formula_unit": 13.3, "static_permittivity_tensor": null, "electronic_permittivity_tensor": [[2.74, 0, 0], [0, 2.74, 0], [0, 0, 2.74]], "born_charges_e": [{"site": "Zr", "mean": 5.85, "tensor": [[5.85, 0.04, -0.22], [-0.22, 5.85, 0.04], [0.04, -0.22, 5.85]]}, {"site": "P", "mean": 4.51, "tensor": [[4.51, 0, -0.23], [-0.23, 4.51, 0], [0, -0.23, 4.51]]}, {"site": "O1", "mean": -2.09, "tensor": [[-2.09, -1.07, -1.03], [-1.03, -2.09, -1.07], [-1.07, -1.03, -2.09]]}, {"site": "O2", "mean": -2.13, "tensor": [[-1.3, -0.73, 0.16], [-0.79, -3.78, 0.75], [0.17, 0.75, -1.31]]}], "infrared_active_frequencies_cm-1": [-36, 30, 94, 151, 172, 246, 265, 275, 377, 386, 530, 573, 596, 991, 1093, 1100, 1181], "permittivity_that_each_adds": null, "other_optical_frequencies_cm-1": [-48, 67, 96, 123, 125, 194, 208, 238, 244, 261, 277, 299, 303, 312, 354, 361, 391, 520, 551, 557, 560, 582, 715, 724, 994, 1090, 1092, 1095, 1143, 1172, 1174, 1283], "highest_polar_longitudinal_frequency_cm-1": 1277}, "structure": {"cell": {"a": 8.469}, "sites": [["Zr", "4a", 0, 0, 0], ["P", "8c", 0.3928, 0.3928, 0.3928], ["O", "4b", 0.5, 0.5, 0.5], ["O", "24d", 0.0572, 0.7241, 0.4217]], "relaxed_in": "r²SCAN", "starting_structure": "a calculated one from the Materials Project"}, "ground_state": {"method": "r²SCAN", "program": "dft", "energy_above_hull_meV_per_atom": 18, "magnetic_order": "none"}, "notes_on_the_results": {"notes": ["The static permittivity is too unsure to count as a result. A vibration at Γ is imaginary, at 48i cm⁻¹, so in r²SCAN the crystal would distort, unless zero-point motion or heat holds it. The ions' response holds only at a minimum. From the electrons and the real vibrations alone, the static permittivity would be 8.33.", "The lowest optical vibration's kinetic energy is 84% O and 12% Zr, and the highest one's 66% O and 34% P.", "By site, the lowest vibration's kinetic energy is 48% O2, 36% O1 and 12% Zr.", "The structure's symmetry forbids piezoelectricity.", "The remaining notes are on the crystal's structure and ground state.", "The crystal lies 18 meV per atom above another structure of this formula, one built by analogy with a form of HfP₂O₇, in space group P2_1/c."]}, "run_times": {"this_property": ["r²SCAN DFPT Γ-point phonons, permittivity and Born charges with their ground state (40 atoms, 3×3×3 k-mesh, further k-points of its own for the field's response): 87 s on 16 vCPUs (AMD EPYC)."]}}